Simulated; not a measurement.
{"material": "amorphous SiO₂/largely crystalline HfO₂ with an oxide layer of 75% W and 25% Y", "family": "dipole layers between amorphous silica and largely crystalline hafnia", "design": {"dopant": "Y", "codopant": "W", "share": 75}, "added_cations_1e14_per_cm2": {"W": 5.44, "Y": 1.81}, "method": "Learned potentials made this structure. NEP89 quenched the two films, and PET-MAD relaxed them, and then, with every mass set to 25 u, melted the middle of the stack at 5000 K, held it at 3200 K for 4.5 ps, cooled it to 1400 K in 9 ps and then to 100 K, and relaxed it. r²SCAN at 500 eV (PAW, Γ point, dipole correction) then relaxed it for up to 12 steps, towards 0.12 eV/Å. Atoms tagged 0 stayed where the potentials put them, and those tagged 2 moved as one body. The undoped stacks' and crystalline oxides' values were calculated beforehand in the DFT code, with the same PAW files. A threshold shift is the vacuum step of a blank, which is the same stack with a layer of HfO₂, less this stack's.", "check_against_measurements": "This method missed its check: for six elements, differences between mean shifts were 0.32 V off, where 0.25 was allowed and predicting no change gives 0.44. That supports a large change's direction, and not its size. The other quantities are unchecked. No measured shift was compared for W. Measured with Y alone, in other stacks: −0.14 V for 0.1 nm of its oxide, and −0.22 V for 0.7 nm (Zheng et al., IEEE Transactions on Electron Devices, 2022).", "limits": "There is no silicon channel, gate metal or fixed charge, and the layer was put at the interface by hand. The potentials have no explicit long-range electrostatics. PET-MAD's energies favour large dipoles more than r²SCAN's do, so it probably exaggerates differences between layers. The slab's free faces can set its gap. The melt's height is fixed by an assumed volume for each oxide, which the added thickness mostly repeats.", "note": "This is one small glass. Its step scatters from glass to glass by 0.6 to 1.2 V, depending on the layer, so only the mean of many is a prediction. A state's shares are as the DFT code divides it among the atoms, and another division would give other shares.", "zero_of_the_shifts": "The blank only adds HfO₂ to HfO₂, which should shift nothing, yet its vacuum step lies 0.26 ± 0.05 V from that of the stack with no layer, for an unknown cause. So the zero of these shifts is unsure by about that much, and those from the blank were mostly more negative than the measured ones. This layer's mean shift is negative from the blank and positive from the stack with no layer, so the calculation doesn't show which way it moves a threshold.", "threshold_shift_of_all_cells_V": {"mean": -0.235, "standard_error": 0.076, "cells": 127, "mean_from_the_stack_with_no_layer": 0.027}, "r2SCAN": {"vacuum_step_hafnia_less_silica_eV": -1.233, "slab_gap_eV": 2.992, "highest_filled_state_shares": {"O": 0.95, "Si": 0.0, "Hf": 0.05, "Y": 0.01, "W": 0.0}, "lowest_empty_state_shares": {"O": 0.39, "Si": 0.0, "Hf": 0.05, "Y": 0.02, "W": 0.54}, "threshold_shift_V": 0.459, "largest_force_left_eV_per_angstrom": 0.113, "dopants": {"W": {"effective_coordination_number": 4.36, "oxygen_bond_angstrom": 1.824, "share_of_its_oxygens_on_Si": 0.23, "share_of_its_oxygens_on_Hf": 0.38}, "Y": {"effective_coordination_number": 4.88, "oxygen_bond_angstrom": 2.245, "share_of_its_oxygens_on_Si": 0.18, "share_of_its_oxygens_on_Hf": 0.45}}, "Si_O_Si_bridges": 44, "oxygens_on_one_Si": 8, "O_O_bonds": 0}, "structure_from_the_learned_potentials": {"cell_angstrom": [10.5, 10.5, 31.0], "elements": "O O O O O O Si O O O O Si O Si O O O O O O Si Si O O O Si O O Si Si O O Si O O O Si Si O O O Si O Si O Si O O O O O Si Si Si O O Si Si O Si O Si O Si O O O Si O O O Si O O O Hf O O O Hf Hf Hf O O O Hf Hf O O O O O O O O O O O Hf O O Hf O Hf O Hf O O Hf Hf O O Hf O O Hf Hf Hf O O O O O Hf Hf Hf O O O O O O Hf O O O Hf Hf O O Hf Hf O O Y W W O W O W O O O O O O O O O O O W O O W Y O O O O O O", "tags": "10001101011011010100010001101011110100110100101110011000110110110010001012112222121121221212222111111221211221212112211222212111121221121112221211111111111111111111111111111", "positions_angstrom": [[10.137, 4.994, 12.741], [0.661, 9.747, 8.458], [6.392, 0.08, 6.194], [7.056, 6.276, 8.083], [7.05, 2.925, 12.079], [6.705, 4.061, 9.808], [3.548, 4.322, 8.705], [0.603, 0.067, 13.371], [1.014, 5.761, 5.836], [2.233, 8.829, 10.581], [1.317, 7.941, 13.385], [2.032, 4.522, 6.134], [3.365, 6.723, 12.185], [6.281, 10.096, 10.065], [0.21, 8.219, 6.34], [8.589, 2.238, 9.802], [8.786, 9.761, 7.183], [3.634, 5.288, 10.0], [6.623, 9.384, 8.608], [3.448, 2.837, 9.353], [7.683, 5.137, 9.014], [2.862, 7.438, 13.535], [4.848, 4.446, 7.736], [6.923, 8.059, 6.258], [3.56, 4.6, 5.483], [10.255, 6.263, 9.804], [5.095, 4.758, 12.158], [0.083, 6.417, 8.247], [0.739, 9.201, 10.009], [8.781, 2.547, 8.208], [7.428, 9.453, 11.0], [2.357, 4.358, 12.205], [3.272, 10.071, 10.721], [2.628, 0.648, 11.78], [0.452, 0.403, 6.08], [0.596, 2.509, 11.906], [10.4, 6.648, 6.637], [6.131, 1.59, 6.761], [0.615, 5.015, 10.425], [8.285, 7.159, 12.068], [1.228, 3.154, 5.686], [0.772, 4.174, 11.845], [7.602, 1.926, 7.32], [0.953, 1.858, 6.646], [10.45, 7.805, 10.34], [5.069, 4.354, 6.129], [8.708, 5.84, 10.028], [4.848, 9.68, 10.772], [5.779, 3.505, 14.355], [2.431, 1.623, 7.256], [10.278, 2.245, 7.701], [1.001, 0.896, 12.002], [7.142, 2.611, 10.497], [3.51, 1.493, 8.448], [5.62, 2.829, 5.809], [5.017, 1.381, 7.914], [7.708, 8.627, 12.337], [6.346, 4.123, 13.007], [8.871, 6.285, 6.15], [3.631, 5.228, 11.637], [8.746, 9.48, 13.246], [7.275, 6.494, 6.492], [9.506, 7.125, 14.207], [8.905, 6.042, 13.12], [2.263, 4.556, 7.746], [8.531, 4.134, 8.076], [6.315, 1.228, 10.189], [10.399, 9.663, 7.013], [6.222, 5.468, 5.737], [3.064, 0.186, 9.257], [9.694, 2.227, 14.789], [7.186, 9.444, 7.073], [10.423, 9.294, 21.174], [4.089, 10.223, 25.505], [1.51, 2.248, 19.482], [8.524, 8.545, 21.632], [9.326, 2.577, 23.504], [7.586, 7.783, 25.46], [7.591, 10.226, 25.508], [5.837, 3.824, 25.088], [5.733, 10.371, 21.253], [7.588, 1.166, 23.983], [7.258, 3.792, 18.661], [7.622, 10.418, 21.966], [4.087, 2.53, 25.455], [2.058, 8.589, 21.415], [4.092, 6.41, 23.982], [9.338, 0.046, 23.694], [7.765, 8.718, 17.338], [4.086, 4.974, 25.513], [9.034, 1.667, 19.927], [2.332, 2.57, 23.502], [0.592, 4.97, 25.517], [9.334, 7.824, 23.502], [5.84, 0.047, 23.69], [5.9, 5.464, 20.39], [2.105, 10.468, 20.48], [2.697, 7.33, 20.035], [2.405, 2.117, 21.368], [7.937, 6.586, 21.922], [1.936, 4.907, 19.065], [5.841, 9.076, 25.08], [5.834, 2.574, 23.5], [5.667, 3.78, 21.546], [7.587, 4.975, 25.517], [9.653, 3.111, 21.355], [1.059, 3.848, 21.635], [0.582, 2.528, 25.458], [9.336, 3.825, 25.092], [4.896, 7.363, 20.407], [5.84, 5.295, 23.698], [4.099, 1.132, 21.939], [7.588, 6.414, 23.988], [3.651, 3.719, 21.114], [6.552, 8.415, 20.84], [2.342, 9.072, 25.08], [0.592, 6.408, 23.985], [7.128, 1.816, 18.905], [7.744, 3.91, 21.588], [2.348, 7.819, 23.496], [7.581, 2.532, 25.46], [4.096, 7.781, 25.453], [9.34, 5.298, 23.705], [0.229, 0.38, 19.92], [4.088, 1.161, 23.98], [2.216, 5.431, 21.071], [0.903, 6.72, 21.875], [5.015, 7.954, 18.406], [0.436, 1.414, 21.829], [0.597, 7.778, 25.452], [6.318, 8.563, 13.211], [2.34, 5.292, 23.695], [9.339, 9.077, 25.085], [5.712, 1.218, 17.362], [9.04, 7.482, 19.855], [0.59, 10.219, 25.511], [8.016, 5.506, 20.184], [5.964, 9.597, 17.471], [4.137, 9.008, 21.41], [2.336, 0.044, 23.691], [0.587, 1.16, 23.985], [2.338, 3.824, 25.088], [10.46, 4.227, 16.994], [5.841, 7.823, 23.496], [4.23, 6.695, 16.653], [1.372, 3.517, 18.058], [6.861, 5.081, 17.087], [6.66, 10.06, 15.471], [9.264, 8.055, 18.11], [0.309, 1.817, 17.414], [10.359, 8.901, 14.027], [7.798, 6.215, 18.17], [4.986, 0.717, 13.938], [6.373, 10.39, 19.32], [10.279, 7.02, 17.216], [3.95, 6.223, 21.914], [3.112, 6.627, 14.877], [3.69, 8.856, 13.551], [5.142, 4.802, 17.496], [10.215, 9.55, 18.472], [7.582, 5.142, 13.385], [9.684, 4.501, 19.95], [9.508, 2.651, 16.43], [10.4, 9.295, 15.672], [6.348, 6.39, 15.958], [5.233, 9.541, 14.346], [6.445, 1.829, 15.423], [6.044, 2.068, 20.607], [2.67, 3.331, 16.983], [0.229, 0.013, 10.846], [8.216, 1.514, 17.066], [7.868, 3.866, 16.097], [4.546, 8.926, 16.016]]}, "structure_after_r2SCAN": {"cell_angstrom": [10.5, 10.5, 31.0], "elements": "O O O O O O Si O O O O Si O Si O O O O O O Si Si O O O Si O O Si Si O O Si O O O Si Si O O O Si O Si O Si O O O O O Si Si Si O O Si Si O Si O Si O Si O O O Si O O O Si O O O Hf O O O Hf Hf Hf O O O Hf Hf O O O O O O O O O O O Hf O O Hf O Hf O Hf O O Hf Hf O O Hf O O Hf Hf Hf O O O O O Hf Hf Hf O O O O O O Hf O O O Hf Hf O O Hf Hf O O Y W W O W O W O O O O O O O O O O O W O O W Y O O O O O O", "tags": "10001101011011010100010001101011110100110100101110011000110110110010001012112222121121221212222111111221211221212112211222212111121221121112221211111111111111111111111111111", "positions_angstrom": [[10.182, 4.962, 12.716], [0.661, 9.747, 8.458], [6.392, 0.08, 6.194], [7.056, 6.276, 8.083], [7.13, 2.901, 12.09], [6.718, 4.053, 9.819], [3.548, 4.322, 8.705], [0.754, 0.027, 13.39], [1.014, 5.761, 5.836], [2.28, 8.798, 10.554], [1.55, 7.904, 13.605], [2.032, 4.522, 6.134], [3.52, 6.694, 12.293], [6.321, 10.085, 10.073], [0.21, 8.219, 6.34], [8.607, 2.23, 9.8], [8.786, 9.761, 7.183], [3.688, 5.269, 10.03], [6.623, 9.384, 8.608], [3.448, 2.837, 9.353], [7.683, 5.137, 9.014], [3.106, 7.399, 13.687], [4.848, 4.446, 7.736], [6.923, 8.059, 6.258], [3.56, 4.6, 5.483], [10.272, 6.25, 9.803], [5.136, 4.65, 12.232], [0.083, 6.417, 8.247], [0.778, 9.185, 10.003], [8.781, 2.547, 8.208], [7.491, 9.455, 10.99], [2.395, 4.376, 12.206], [3.317, 10.042, 10.701], [2.712, 0.611, 11.783], [0.452, 0.403, 6.08], [0.686, 2.484, 11.898], [10.4, 6.648, 6.637], [6.131, 1.59, 6.761], [0.643, 4.998, 10.408], [8.361, 7.158, 12.056], [1.228, 3.154, 5.686], [0.824, 4.155, 11.827], [7.602, 1.926, 7.32], [0.953, 1.858, 6.646], [10.487, 7.789, 10.348], [5.069, 4.354, 6.129], [8.724, 5.827, 10.023], [4.888, 9.648, 10.752], [6.022, 3.458, 14.451], [2.431, 1.623, 7.256], [10.278, 2.245, 7.701], [1.091, 0.873, 12.014], [7.166, 2.603, 10.504], [3.51, 1.493, 8.448], [5.62, 2.829, 5.809], [5.017, 1.381, 7.914], [7.84, 8.646, 12.324], [6.44, 4.076, 13.053], [8.871, 6.285, 6.15], [3.71, 5.206, 11.678], [8.953, 9.464, 13.163], [7.275, 6.494, 6.492], [9.634, 7.107, 14.169], [8.976, 6.036, 13.099], [2.263, 4.556, 7.746], [8.531, 4.134, 8.076], [6.333, 1.22, 10.203], [10.399, 9.663, 7.013], [6.222, 5.468, 5.737], [3.064, 0.186, 9.257], [10.137, 2.279, 14.803], [7.186, 9.444, 7.073], [10.946, 9.154, 21.265], [4.62, 10.096, 25.582], [1.983, 2.108, 19.524], [9.047, 8.414, 21.71], [9.857, 2.45, 23.58], [8.117, 7.656, 25.536], [8.123, 10.099, 25.584], [6.368, 3.697, 25.164], [6.265, 10.269, 21.333], [8.119, 1.039, 24.059], [7.74, 3.729, 18.728], [8.155, 10.314, 22.042], [4.618, 2.404, 25.531], [2.602, 8.459, 21.494], [4.623, 6.284, 24.058], [9.87, -0.08, 23.77], [8.173, 8.666, 17.398], [4.617, 4.847, 25.59], [9.55, 1.575, 19.996], [2.863, 2.443, 23.579], [1.123, 4.843, 25.594], [9.865, 7.697, 23.579], [6.372, -0.079, 23.767], [6.425, 5.368, 20.493], [2.617, 10.34, 20.547], [3.231, 7.204, 20.103], [2.932, 1.993, 21.428], [8.462, 6.47, 21.998], [2.449, 4.775, 19.124], [6.372, 8.949, 25.156], [6.366, 2.447, 23.576], [6.193, 3.682, 21.643], [8.118, 4.848, 25.594], [10.169, 3.002, 21.426], [1.585, 3.721, 21.696], [1.113, 2.401, 25.535], [9.867, 3.698, 25.169], [5.429, 7.257, 20.492], [6.371, 5.168, 23.774], [4.62, 1.017, 22.013], [8.12, 6.287, 24.064], [4.172, 3.601, 21.186], [7.08, 8.32, 20.914], [2.873, 8.946, 25.157], [1.124, 6.281, 24.062], [7.63, 1.746, 18.986], [8.263, 3.804, 21.669], [2.879, 7.693, 23.572], [8.112, 2.405, 25.537], [4.627, 7.654, 25.53], [9.871, 5.171, 23.782], [0.73, 0.248, 20.035], [4.619, 1.035, 24.057], [2.747, 5.298, 21.134], [1.445, 6.59, 21.95], [5.494, 7.877, 18.502], [0.958, 1.292, 21.906], [1.128, 7.652, 25.528], [6.504, 8.624, 13.267], [2.871, 5.165, 23.772], [9.87, 8.95, 25.162], [6.165, 1.185, 17.5], [9.539, 7.391, 19.915], [1.121, 10.092, 25.587], [8.533, 5.406, 20.244], [6.384, 9.542, 17.562], [4.664, 8.891, 21.5], [2.868, -0.083, 23.768], [1.119, 1.033, 24.061], [2.869, 3.697, 25.164], [10.923, 4.163, 17.1], [6.372, 7.696, 23.572], [4.616, 6.633, 16.775], [1.848, 3.397, 18.123], [7.293, 5.048, 17.17], [6.964, 10.041, 15.537], [9.672, 7.99, 18.16], [0.774, 1.744, 17.372], [10.519, 8.865, 14.043], [8.264, 6.166, 18.249], [5.163, 0.735, 14.167], [6.901, 10.304, 19.393], [10.689, 7.0, 17.22], [4.471, 6.113, 21.991], [3.455, 6.582, 15.008], [3.918, 8.83, 13.714], [5.585, 4.77, 17.624], [10.615, 9.482, 18.56], [7.646, 5.152, 13.364], [10.195, 4.399, 20.028], [9.959, 2.623, 16.465], [10.461, 9.294, 15.681], [6.758, 6.354, 16.057], [5.457, 9.547, 14.484], [6.778, 1.81, 15.531], [6.568, 1.972, 20.698], [3.141, 3.197, 17.046], [0.305, -0.007, 10.866], [8.654, 1.498, 17.087], [8.266, 3.847, 16.135], [4.884, 8.874, 16.163]]}, "run_times": ["melt and quench of 2 cells with the learned potential PET-MAD, 64 runs (173 atoms): 2,105 to 6,368 s each on 4 vCPUs (AMD EPYC, Intel Xeon).", "r²SCAN relaxation, 128 runs (173 atoms): 142 to 796 s each on 16 vCPUs (AMD EPYC, Intel Xeon).", "HSE06 single point, 4 runs (173 atoms): 520 to 941 s each on 16 vCPUs (AMD EPYC, Intel Xeon)."]}